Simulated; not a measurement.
{"formula": "CrF4", "space_group": "C2/c", "property": "lattice thermal conductivity", "of": {"temperature_K": 300}, "method": {"name": "the phonons' Boltzmann equation with three-phonon, four-phonon and isotope scattering but none by spins, and wave-like tunnelling between branches, on forces from r²SCAN+U+rVV10", "program": "The DFT code, phono3py 4.13 and FourPhonon 1.3, with our own scripts for the force constants", "known_error": "In our test of r²SCAN+rVV10 near 300 K on 14 crystals of layers or chains, and none of molecules, it was typically a factor of 1.4 from the measured value, and mostly too high. None of those was a metal or a magnet, or held hydrogen."}, "notes": ["The conductivity is a mean over directions, for the perfect lattice as it is at 0 K, whether or not that survives to this temperature.", "The force constants were fitted to the forces in 70 randomly displaced supercells, with Born charges found by perturbation theory with PBEsol+U, on the crystal as relaxed in that, with a U of 2.8 eV on Cr.", "The forces are those of the antiferromagnetic state that was calculated, at 0 K. Heat that the spins carry is left out, and so is their scattering of phonons. That scattering would lower the lattice's part, above all where the spins are disordered. In our test at 300 K, MnF₂, MnO and MnTe, and NiO and Fe₂O₃ with a U, came out at 0.7 to 1.4 times their measured conductivities, but Cr₂O₃ at 3.4 times.", "The strongest bonds set the cubic forces' share, which says little of a loosely held atom.", "The carriers' medians are weighted by the heat that each mode carries, and that of the free path needn't be the product of the other two. These medians follow whichever modes still carry the heat, so more scattering can raise them.", "Branches are counted from the lowest at each wavevector.", "The phonons' mesh has 150 wavevectors, and a listed mode's share of the heat is that of all its equivalent wavevectors together. The modes nearest Γ also stand for the longer waves that the mesh misses, so their shares, and those of the lowest frequencies, depend on the mesh.", "Tunnelling between branches is in the conductivity, and is left out of the shares of the heat and of the medians.", "An element's sites are numbered in the order in which the structure lists them.", "The heat capacity and the diffusivity too are the vibrations' alone.", "Wavevectors q are in the reciprocal axes of the conventional cell.", "The remaining notes are on the crystal's structure and ground state.", "In our tests on five chlorides and bromides, the gap in r²SCAN with a U was up to 1.5 eV too narrow. We have tested no fluoride, whose gap may be several eV too narrow.", "r²SCAN+U+rVV10 can choose the wrong magnetic order, or give one to a crystal that really has none."], "caution": "Some of these results are doubtful; see the notes after them.", "values": {"conductivity_W_per_m_K": 2.2, "conductivity_by_axis_W_per_m_K": {"a": null, "b": null, "c": 4.6}, "principal_conductivities_W_per_m_K": [null, null, 4.6], "isotopically_pure_conductivity_W_per_m_K": 2.2, "conductivity_in_100_nm_grains_W_per_m_K": 2.0, "frequency_below_which_heat_is_carried_in_100_nm_grains_cm-1": {"50%": 68, "90%": 441}, "percent_of_heat_by_the_lowest_three_branches_in_100_nm_grains": 44, "lattice_thermal_diffusivity_mm2_per_s": 0.79, "isochoric_heat_capacity_MJ_per_m3_K": 2.77, "heat_carriers": {"median_free_path_nm": 10, "median_speed_km_per_s": 2.4, "median_lifetime_ps": 3.2, "percent_of_heat_capacity_that_carries_half_the_heat": 1.3}, "frequency_below_which_heat_is_carried_cm-1": {"50%": 64, "90%": 435}, "percent_of_heat_by_frequency_cm-1": {"0 to 100": 72, "100 to 200": 8, "200 to 300": 1, "300 to 400": 5, "400 to 500": 8, "500 to 600": 4, "over 600": 2}, "percent_of_heat_by_branch": {"1": 18, "2": 16, "3": 15, "4": 14, "5": 4, "6": 3, "7 to 120": 30}, "modes_that_carry_the_most_heat": [{"branch": 3, "at": "q = (0, 1/5, 1/5)", "equivalent_wavevectors": 4, "frequency_cm-1": 59, "speed_km_per_s": 5.2, "lifetime_ps": 4.4, "percent_of_heat": 2.6}, {"branch": 3, "at": "q = (0, 0, 1/5)", "equivalent_wavevectors": 2, "frequency_cm-1": 58, "speed_km_per_s": 5.5, "lifetime_ps": 5.1, "percent_of_heat": 2.3}, {"branch": 1, "at": "q = (0, 0, 1/5)", "equivalent_wavevectors": 2, "frequency_cm-1": 18, "speed_km_per_s": 2.3, "lifetime_ps": 26, "percent_of_heat": 2.0}, {"branch": 2, "at": "q = (0, 1/5, 1/5)", "equivalent_wavevectors": 4, "frequency_cm-1": 32, "speed_km_per_s": 3.0, "lifetime_ps": 9.1, "percent_of_heat": 1.9}, {"branch": 3, "at": "q = (0, 1/5, 0)", "equivalent_wavevectors": 2, "frequency_cm-1": 26, "speed_km_per_s": 3.5, "lifetime_ps": 15, "percent_of_heat": 1.9}, {"branch": 2, "at": "q = (0, 0, 1/5)", "equivalent_wavevectors": 2, "frequency_cm-1": 24, "speed_km_per_s": 2.5, "lifetime_ps": 19, "percent_of_heat": 1.8}, {"branch": 3, "at": "q = (1/3, 0, −1/5)", "equivalent_wavevectors": 2, "frequency_cm-1": 59, "speed_km_per_s": 5.3, "lifetime_ps": 4.7, "percent_of_heat": 1.7}, {"branch": 3, "at": "q = (1/3, 1/5, −1/5)", "equivalent_wavevectors": 4, "frequency_cm-1": 59, "speed_km_per_s": 4.4, "lifetime_ps": 3.9, "percent_of_heat": 1.6}], "heat_capacity_weighted_anharmonic_linewidth_percent_of_frequency": 2.8, "cubic_forces_at_classical_thermal_displacements_percent_of_harmonic": 17, "four_phonon_percent_of_heat_carrying_phonons_scattering": 14, "tunnelling_percent_of_conductivity": 20}, "structure": {"cell": {"a": 14.182, "b": 9.485, "c": 7.118, "beta": 102.51}, "sites": [["Cr", "8f", 0.0028, 0.2398, 0.4971], ["Cr", "8f", 0.1913, 0.4978, 0.6156], ["F", "4e", 0, 0.3174, 0.25], ["F", "4e", 0, 0.8222, 0.25], ["F", "8f", 0.0664, 0.1008, 0.103], ["F", "8f", 0.0669, 0.4106, 0.6058], ["F", "8f", 0.109, 0.3503, -0.0011], ["F", "8f", 0.1143, 0.1683, 0.5101], ["F", "8f", 0.1855, 0.4298, 0.3617], ["F", "8f", 0.2098, 0.0976, 0.8906], ["F", "8f", 0.2443, 0.346, 0.7133]], "relaxed_in": "r²SCAN+U+rVV10 (U = 1 eV on Cr)", "starting_structure": "a measured one from the Crystallography Open Database"}, "ground_state": {"method": "r²SCAN+U+rVV10", "program": "dft", "energy_above_hull_meV_per_atom": 0, "magnetic_order": "antiferromagnetic"}, "notes_on_the_results": {"notes": ["The direction of the lowest principal value lies 1° from the normal to b and c.", "The lowest value by direction isn't settled, since much of it is tunnelling between modes, which this method overestimates across weakly bound layers or chains. So only the highest counts as a value. The middle principal value, 1.01, may be too high, since 25% of it is tunnelling between modes, which this method overestimates across weakly bound chains or molecules.", "The conductivity would be 15% higher without four-phonon scattering, and 1% lower in the relaxation-time approximation.", "Our own correction for the longest sound waves, which phono3py's mesh samples poorly, gives 11% of the conductivity.", "The grains' walls are taken to scatter every phonon. The conductivity in grains includes 0.43 W/(m K) of tunnelling, which was calculated again with the walls' scattering added to the modes' widths.", "Tunnelling isn't calculated again for the mean values without four-phonon scattering and with one isotope of each element, but is held at 0.43 W/(m K).", "By the fitted force constants, the lowest optical mode at Γ is 65 cm⁻¹, with 54% of its kinetic energy on F (12% on F6) and 46% on Cr (26% on Cr1 and 20% on Cr2); and the lowest mode of the waves that double the cell, at q = (1/2, 1/2, 0), is 31 cm⁻¹, moving the atoms mostly along c, with 58% of its kinetic energy on F and 42% on Cr (21% on Cr2 and 20% on Cr1). Under 40 cm⁻¹ the fit can be off by tens of cm⁻¹, and can hide a weak instability. A mode can be low because its atoms are heavy, so these shares needn't show which atom is held most loosely.", "A separate calculation of its harmonic spectrum, by frozen waves, found no imaginary mode at its own wavevectors.", "The remaining notes are on the crystal's structure and ground state.", "Its volume ends 6% smaller than in the measured structure from which it began. The calculation leaves out thermal and zero-point expansion."]}, "run_times": {"this_property": ["Drawing of randomly displaced supercells: 6 s on 4 vCPUs (AMD EPYC).", "r²SCAN+U+rVV10 single point, 74 runs (spin-polarised): from 30 s (120 atoms, 4 k-points) to 13 min (200 atoms, 12 k-points) on 16 vCPUs, summing to 2.9 h.", "PBEsol+U single point, 2 runs (40 atoms, 24 k-points, spin-polarised): 18 s each on 16 vCPUs (AMD EPYC).", "PBEsol+U search for the lowest filling of the orbitals (40 atoms, 6 k-points, spin-polarised, light settings): 2.2 min on 4 vCPUs (AMD EPYC).", "PBEsol+U relaxation, 3 runs (40 atoms, spin-polarised): from 21 s (24 k-points, 2 steps) to 60 s (24 k-points, 11 steps) on 16 vCPUs (AMD EPYC), summing to 2.1 min.", "PBEsol+U single point with band energies, 2 runs (40 atoms, 75 k-points, spin-polarised): 88 s (bands at 100 k-points) and 1.7 min (bands at 120 k-points) on 16 vCPUs (AMD EPYC).", "PBEsol+U DFPT permittivity and Born charges with their ground state (40 atoms, 45 k-points, further k-points of its own for the field's response, spin-polarised): 3.8 min on 16 vCPUs (AMD EPYC).", "phono3py and FourPhonon, phonon Boltzmann transport with three-phonon scattering and randomly sampled four-phonon processes, after a fit of force constants to given forces (40 atoms, 150 three-phonon q-points): 20 min on 16 vCPUs (AMD EPYC).", "Together these used 55 vCPU-hours."]}}